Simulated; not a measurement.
{"formula": "CaC", "space_group": "C2/m", "property": "one free layer's structure and bands, and the energy to peel it off the crystal", "method": {"name": "r²SCAN+rVV10", "program": "dft", "known_error": "In our tests its exfoliation energies lay within the wide scatter of measurements for three crystals and 35% under the one measurement for a fourth, and of gapless layers only graphene has been compared, whose work function it put 0.3 eV too low."}, "notes": ["Those differ slightly, which adds to the error of any difference between the runs, and can by itself fail a check.", "The layer's values leave out spin–orbit coupling.", "The layer was relaxed with about 14 Å of vacuum between its images, keeping its symmetry, and wasn't tested for distortions or unstable vibrations. Its cell is converged to about 0.3% by its stress, with any steps made between relaxations in fixed cells.", "The space group and the ground state are the bulk crystal's, as are the sizes of the errors in the later notes, though their warnings about the method hold for the layer too."], "caution": "Some of these results are doubtful; see the notes after them.", "structure": {"free_layer": {"layer_group_in_its_standard_setting": "c2/m11", "cell": {"a": 3.719, "b": 4.046, "gamma": 117.36}, "columns": ["element", "x", "y", "height_Å"], "atoms": [["Ca", 0.8717, 0.7433, -1.476], ["Ca", 0.1283, 0.2567, 1.476], ["C", 0.5717, 0.1434, -0.395], ["C", 0.4283, 0.8566, 0.395]], "relaxed_in": "r²SCAN+rVV10"}, "bulk_crystal": {"cell": {"a": 7.187, "b": 3.73, "c": 7.389, "beta": 116.11}, "sites": [["Ca", "4i", 0.2346, 0, 0.2341], ["C", "4i", 0.4534, 0, 0.0564]], "relaxed_in": "r²SCAN+rVV10", "starting_structure": "a calculated one from the Open Quantum Materials Database"}}, "values": {"exfoliation_energy_meV_per_Å2": 70.0, "exfoliation_energy_meV_per_atom": 235, "layer_band_gap_eV": 0.0, "layer_states_at_fermi_level_per_eV_per_atom": 0.45, "layer_work_function_eV": 3.51, "layer_magnetic_order": "none", "layer_thickness_between_outermost_nuclei_Å": 2.95, "layer_strain_when_freed_percent": {"least": -0.3, "greatest": 0.0}, "layer_spacing_in_the_crystal_Å": 6.64, "shortest_contact_between_layers_Å": 4.1}, "ground_state": {"method": "r²SCAN+rVV10", "program": "dft", "energy_above_hull_meV_per_atom": 130, "magnetic_order": "none"}, "notes_on_the_results": {"notes": ["The shortest contact between the crystal's layers is Ca–Ca, which may be partly a chemical bond, unlike those in the van der Waals crystals of our tests."]}, "run_times": {"this_property": ["r²SCAN+rVV10 single point, 6 runs (4 atoms, 2,250 k-points): 13 to 21 s each on 16 vCPUs (AMD EPYC), summing to 96 s.", "r²SCAN+rVV10 single point, 2 runs (4 atoms, 225 k-points, cell with vacuum): 10 to 15 s each on 4 vCPUs (AMD EPYC).", "r²SCAN+rVV10 relaxation in a fixed cell, 4 runs (4 atoms, 225 k-points, cell with vacuum): from 14 s (3 steps) to 26 s (6 steps) on 16 vCPUs (AMD EPYC), summing to 82 s.", "r²SCAN+rVV10 single point with band energies (4 atoms, 225 k-points, bands at 250 k-points, cell with vacuum): 11 s on 16 vCPUs (AMD EPYC).", "Together these used 52 vCPU-minutes."]}}